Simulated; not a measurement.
{"formula": "Ti5VIr6", "space_group": "Immm", "property": "altermagnetism and spin splitting", "method": {"name": "r²SCAN", "program": "dft", "known_error": "Its classing of a given order agreed with a second analysis for all 137 antiferromagnets in our tests, so it is as sure as the calculated order and structure."}, "notes": ["The values leave out spin–orbit coupling.", "The remaining notes are on the crystal's structure and ground state.", "r²SCAN can give a metal moments that are too large, or that the real one lacks, and can choose the wrong order."], "values": {"is_altermagnet": false, "largest_spin_moment_within_a_sphere_μB": 1.5}, "structure": {"cell": {"a": 4.162, "b": 6.963, "c": 12.205}, "sites": [["Ti", "2a", 0, 0, 0], ["Ti", "4i", 0, 0, 0.3567], ["Ti", "4j", 0.5, 0, 0.1832], ["V", "2d", 0.5, 0, 0.5], ["Ir", "4h", 0, 0.2806, 0.5], ["Ir", "8l", 0, 0.2328, 0.1669]], "relaxed_in": "r²SCAN", "starting_structure": "a calculated one from the Alexandria database"}, "ground_state": {"method": "r²SCAN", "program": "dft", "energy_above_hull_meV_per_atom": 0, "magnetic_order": "antiferromagnetic"}, "notes_on_the_results": {"notes": ["In the calculated order, spins are opposed in all of the V–V pairs at 4.16 Å. The real crystal's pattern can be another.", "It isn't an altermagnet, since a translation takes one spin's atoms to the other's, which makes the two spins' bands the same at every k-point. None of the orders that were searched is one."]}}